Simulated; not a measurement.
{"formula": "TiTa3", "space_group": "Fm-3m", "property": "relaxed structure and formation energy", "method": {"name": "r²SCAN", "program": "dft", "known_error": "On alloys and other crystals with few anions or none in our tests, it missed measured formation enthalpies by 0.05 eV per atom and volumes by 1.5% on average. Its competing phases and elements may have used any of our builds. Put on one zero, their energies agreed within 0.13 meV per atom in nine of ten, but about one magnetic run in fifty ended in another state."}, "notes": ["A learned potential took the relaxation's first steps, and DFT finished it. No distortion of lower symmetry was looked for, except any that an order of spins or orbitals brings, so the crystal may be unstable against one.", "The values with spin–orbit coupling rest on a further run, with no atom moved and the spins started along c. All the others leave it out.", "The hull is built from a list of measured and predicted phases of these elements, in the same method. Most of those were relaxed by a learned potential and then loosely by DFT, which in a few left the potential's cell as it was.", "In our tests the cohesive energies of 22 transition metals missed by 0.4 eV per atom on average, and a compound carries its elements' errors in proportion.", "The states at the Fermi level are averaged over about 0.1 eV.", "A label such as Ta1 counts that element's sites, in the structure's order.", "The formation energy is relative to ω-Ti (lower in r²SCAN than its usual form) and bcc Ta.", "Our list of phases has no other structure of this formula, so none was compared.", "r²SCAN can give a metal moments that are too large, or that the real one lacks, and can choose the wrong order."], "values": {"formation_energy_eV_per_atom": 0.055, "energy_above_hull_meV_per_atom": 62, "cohesive_energy_eV_per_atom": 7.08, "band_gap_eV": 0.0, "states_at_fermi_level_per_eV_per_atom": 1.37, "unenhanced_sommerfeld_coefficient_mJ_per_K2_per_mol_of_atoms": 3.23, "density_g_per_cm3": 13.73, "volume_Å3_per_atom": 17.86, "magnetic_order": "ferromagnetic", "kind_of_order_is_decided_in_this_method": true, "net_moment_μB_per_formula_unit": 1.16, "formation_energy_with_spin_orbit_eV_per_atom": 0.049, "band_gap_with_spin_orbit_eV": 0.0, "states_at_fermi_level_with_spin_orbit_per_eV_per_atom": 1.38, "dimensions_of_bonding": 3, "is_polar": false, "nearest_neighbours_Å": {"Ta–Ta": 2.85, "Ti–Ta": 2.85}, "neighbours": {"Ti": "14 Ta (8 at 2.85 and 6 at 3.29 Å)", "Ta1": "8 Ta at 2.85 Å and 6 Ti at 3.29 Å", "Ta2": "10 Ta (4 at 2.85 and 6 at 3.29 Å) and 4 Ti at 2.85 Å"}, "lowest_mixture_of_other_formulas": [{"formula": "Ta", "space_group": "P-42_1m", "share_of_atoms": 0.75, "formation_energy_eV_per_atom": -0.01, "lies_below_the_elements_reference": true, "structure_is_from": "the Materials Project"}, {"formula": "Ti", "share_of_atoms": 0.25}], "energy_above_that_mixture_meV_per_atom": 62}, "structure": {"cell": {"a": 6.587}, "sites": [["Ti", "4a", 0, 0, 0], ["Ta", "4b", 0.5, 0.5, 0.5], ["Ta", "8c", 0.25, 0.25, 0.25]], "relaxed_in": "r²SCAN", "before_relaxation": {"source": "a calculated one from the Open Quantum Materials Database", "space_group": "Fm-3m", "cell": {"a": 6.588}, "sites": [["Ti", "4a", 0, 0, 0], ["Ta", "4b", 0.5, 0.5, 0.5], ["Ta", "8c", 0.25, 0.25, 0.25]]}}, "notes_on_the_results": {"notes": ["The relaxed crystal is itself among the listed phases, one from OQMD."]}, "run_times": {"relaxation_and_ground_state": ["The learned potential PET-MAD, first guess at the structure, which DFT may not use (4 atoms): 24 s on 4 vCPUs (Intel Xeon).", "r²SCAN single point, 7 runs: from 3 s (4 atoms, 432 k-points, light settings) to 3.4 min (16 atoms, 1,024 k-points, spin-polarised) on 4 vCPUs, summing to 4.7 min.", "r²SCAN relaxation, 3 runs (4 atoms, spin-polarised, 4 steps): from 14 s (8×8×8 k-mesh) to 21 s (16×16×16 k-mesh) on 4 vCPUs, summing to 53 s.", "r²SCAN relaxation (16 atoms, 128 k-points, spin-polarised, 4 steps): 14 s on 16 vCPUs (AMD EPYC).", "r²SCAN single point, 3 runs (spin-polarised): from 30 s (8 atoms, 216 k-points, light settings) to 2.3 min (16 atoms, 128 k-points, light settings) on 4 vCPUs (Intel Xeon), summing to 4.0 min.", "r²SCAN relaxation (8 atoms, 256 k-points, spin-polarised, 5 steps): 1.7 min on 4 vCPUs (Intel Xeon 6975P-C).", "r²SCAN single point with band energies (4 atoms, 16×16×16 k-mesh, bands at 108 k-points, spin-polarised): 14 s on 4 vCPUs (Intel Xeon 6975P-C).", "r²SCAN single point with density of states (4 atoms, 2,000 k-points, spin-polarised): 18 s on 4 vCPUs (Intel Xeon Platinum 8488C).", "r²SCAN+SOC single point with density of states (4 atoms, 2,000 k-points): 4.6 min on 4 vCPUs (Intel Xeon Platinum 8488C).", "Together these used 71 vCPU-minutes."]}}